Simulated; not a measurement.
{"formula": "Rb2BiUTe4", "space_group": "P2/m", "property": "refractive index and optical absorption", "method": {"name": "r²SCAN+rVV10 by independent particles, moved to HSE06's gap, without excitons, local fields, phonons or spin–orbit coupling", "program": "dft", "known_error": "In our test on PbTe, whose gap spin–orbit coupling nearly closes, this method falsely made it a solar cell of 28% efficiency."}, "notes": ["Spin–orbit coupling, which is left out, splits a partly filled f shell, and may change the gap and this spectrum markedly.", "The onsets share the error of HSE06's gap. We have no test on such magnets, and in our tests on four magnetic dioxides of actinides HSE06 missed the measured gap by 0.3 eV on average.", "The remaining notes are on the crystal's structure and ground state.", "A partly filled 5f shell has several states in r²SCAN, and a calculation can end in one that is up to 0.1 eV per atom above the lowest, with another gap and another ranking of the magnetic orders.", "The ground state's moments on uranium are the spins alone, without the orbital moments that spin–orbit coupling brings. The real moments on uranium, and their order, may be quite different, or they may vanish.", "Without spin–orbit coupling, the gap in r²SCAN+rVV10 of a compound of Pb, Bi or Po can be far wider than the real one, as it is in PbTe and Bi₂Te₃.", "With spin–orbit coupling a gap in r²SCAN+rVV10 is usually too narrow, so it needn't be nearer the real one than the gap without.", "r²SCAN+rVV10 can choose the wrong magnetic order, or give one to a crystal that really has none."], "caution": "Some of these results are doubtful; see the notes after them.", "structure": {"cell": {"a": 8.014, "b": 4.6, "c": 8.827, "beta": 107.42}, "sites": [["Rb", "1a", 0, 0, 0], ["Rb", "1e", 0.5, 0.5, 0], ["Bi", "1f", 0, 0.5, 0.5], ["U", "1g", 0.5, 0, 0.5], ["Te", "2m", 0.2338, 0, 0.7054], ["Te", "2n", 0.2632, 0.5, 0.2932]], "relaxed_in": "r²SCAN+rVV10", "starting_structure": "a calculated one from the Alexandria database"}, "values": {"refractive_index_at_long_wavelengths": 2.75, "electronic_permittivity": 7.55, "refractive_index_at_589_nm": 2.64, "refractive_index_at_589_nm_by_polarisation": {"at 4° from a": 2.56, "nearly perpendicular to the ab plane": 2.71, "along b": 2.73}, "birefringence_at_long_wavelengths": 0.367, "birefringence_at_589_nm": 0.172, "abbe_number": null, "onset_of_direct_absorption_at_1_per_μm_eV": 1.5, "onset_above_band_gap_eV": 0.29, "onset_of_direct_absorption_at_10_per_μm_eV": 1.99, "direct_absorption_at_589_nm_per_μm": 11, "efficiency_of_an_ideal_solar_cell_0.5_μm_thick_by_direct_absorption_percent": 25.6}, "ground_state": {"method": "r²SCAN+rVV10", "program": "dft", "energy_above_hull_meV_per_atom": 3, "magnetic_order": "antiferromagnetic"}, "notes_on_the_results": {"notes": ["Spin–orbit coupling takes much of r²SCAN+rVV10's gap, so this spectrum, which lacks it, may be far from the real one.", "Every transition is moved up by 0.88 eV, which makes the least direct gap 1.21 eV, as in HSE06. That is also its band gap, to within 0.02 eV.", "The transition across r²SCAN+rVV10's least direct gap is weak: its Kane energy 2|p|²/m is 0.02 eV, as a mean over polarisations. That is summed over the 2 transitions within about 0.03 eV of the lowest. The first transition at that point whose mean Kane energy is 1 eV or more lies 1.75 eV higher.", "Some polarisation reaches 1 per μm at 1.45 eV, and at 1.80 eV all of them do, a spread of 0.34 eV. The first polarisation lies along b and the last at 7° from c, 90° apart.", "Up to 8 eV, the mean ε₂, smoothed by 0.1 eV, has peaks of 2.7 at 2.0 eV, 15 at 4.2 eV and 6.1 at 7.2 eV.", "Light of 589 nm lies above the direct gap, so the index there is the real part of a complex one, which we haven't tested and which can change fast with the wavelength. The mean index rises by 0.0443 from 656 to 486 nm, for an Abbe number of 36.9, which doesn't count, since the crystal absorbs at or near those wavelengths.", "Sunlight (AM1.5G) offers 39.8 mA/cm² above the band gap of 1.20 eV, of which a film 500 nm thick on a mirror, with no reflection at its front, absorbs 30.9. With only the radiative loss of a perfect absorber with that gap, a film's efficiency would be 25.6%. That is as uncertain as the absorption near the edge.", "The shift exceeds the gap that it corrects, so the strength of the absorption near the edge is uncertain. Where that absorption is strong, the index is uncertain too, even at long wavelengths. In a magnet one shift for all transitions is crude, and those within an ion's own shell, which colour many such crystals, are missing. With Bi and uranium, spin–orbit coupling could lower the edge by anything from almost nothing to about 1.2 eV, and no value from this spectrum is corrected for that. If p, d or f levels of Bi, uranium and Te form a band edge, spin–orbit coupling mixes them, which can brighten a weak or forbidden transition, though not one that parity forbids, and can shrink the spread between polarisations. r²SCAN+rVV10 misplaces the f levels of uranium, so the transitions from or to them are unreliable."]}, "run_times": {"this_property": ["HSE06 single point with band energies, 2 runs (16 atoms, 18 k-points, bands at 7 k-points, spin-polarised): 9.2 to 17 min each on 32 vCPUs.", "PBEsol+U single point, 2 runs (16 atoms, 6 k-points, spin-polarised): 36 s to 6.4 min each on 4 vCPUs (Intel Xeon).", "PBEsol+U search for the lowest filling of the orbitals (16 atoms, 6 k-points, spin-polarised, light settings): 4.0 min on 4 vCPUs (Intel Xeon).", "r²SCAN+rVV10 single point with independent-particle optics, 2 runs (16 atoms, 64 k-points, spin-polarised): 12 min (1 k-point for the optics, 47 empty bands) and 2.1 h (128 empty bands, k·p interpolation between the k-points) on 16 vCPUs (Intel Xeon).", "Together these used 51 vCPU-hours."]}}